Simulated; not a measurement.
{"formula": "PuIrSn", "space_group": "P-62m", "property": "Mössbauer parameters", "of": {"nucleus": "193Ir"}, "method": {"name": "r²SCAN", "program": "dft", "known_error": "These runs use the DFT code's usual PAW data, as the ground state did."}, "notes": ["The hyperfine field rests on the calculated magnetic order, leaves out its orbital and dipolar parts, which can be as large, and isn't given as a value. It has hardly been tested at this nucleus, and may be several times off.", "Spin–orbit coupling is left out, which can move the gradients at and beside Pu, Ir and Sn. In our tests it moved some heavy elements' by next to nothing, and Bi's in Bi₂Se₃ by over half.", "The gradients are those of the magnetic state, whose order, uneven filling of the orbitals or slight distortion can give a site a gradient or an asymmetry that the structure's symmetry forbids.", "The remaining notes are on the crystal's structure and ground state.", "A partly filled 5f shell has several states in r²SCAN, and a calculation can end in one that is up to 0.1 eV per atom above the lowest, with another gap and another ranking of the magnetic orders. In our tests, r²SCAN's volumes for metals with moments on plutonium ran from 6% too small to 10% too large.", "The ground state's moments on plutonium are the spins alone, without the orbital moments that spin–orbit coupling brings. The real moments on plutonium, and their order, may be quite different, and in many such metals they vanish.", "DFT can miss strong correlation in the 5f bands of plutonium, so the real states at the Fermi level may be quite different.", "r²SCAN can give a metal moments that are too large, or that the real one lacks, and can choose the wrong order."], "caution": "The crystal's structure or ground state is in some doubt; see the notes after the results.", "structure": {"cell": {"a": 7.402, "c": 4.068}, "sites": [["Pu", "3f", 0.4131, 0, 0], ["Ir", "1a", 0, 0, 0], ["Ir", "2d", "1/3", "2/3", 0.5], ["Sn", "3g", 0.7468, 0, 0.5]], "relaxed_in": "r²SCAN", "starting_structure": "a calculated one from the Open Quantum Materials Database"}, "values": {"sites": {"Ir1": {"isomer_shift_mm_per_s": 0.31, "quadrupole_splitting_mm_per_s": 0.72, "Vzz_1e21_V_per_m2": 4.25, "asymmetry": 0.78, "Vzz_axis": "along c", "contact_hyperfine_field_T": null}, "Ir2": {"isomer_shift_mm_per_s": 1.27, "quadrupole_splitting_mm_per_s": 6.26, "Vzz_1e21_V_per_m2": 40.5, "asymmetry": 0.1, "Vzz_axis": "along c", "contact_hyperfine_field_T": null}}, "mean_isomer_shift_mm_per_s": 0.95}, "ground_state": {"method": "r²SCAN", "program": "dft", "energy_above_hull_meV_per_atom": 0, "magnetic_order": "antiferromagnetic"}, "notes_on_the_results": {"notes": ["The parameters are for atoms at rest. Velocities are for the γ ray of 73 keV. The splitting has the sign of eQVzz, for the ground level's tabulated quadrupole moment Q of +751 mb (Stone, IAEA, INDC(NDS)-0833, 2021). A site's number counts its element's sites in the structure's order.", "At Ir1 the calculation gives a contact hyperfine field of size 34.2 T.", "At Ir2 the calculation gives a contact hyperfine field of zero.", "By Löwdin's projections in the DFT code, Ir1's d orbitals hold 8.08 electrons, and dxy + dx²−y² − (dxz + dyz)/2 − dz² is +0.11, with z along the axis of Vzz; Ir2's d orbitals hold 8.03 electrons, and dxy + dx²−y² − (dxz + dyz)/2 − dz² is −0.02, with z along the axis of Vzz. These counts move charge from anions to cations, so they compare only between sites with like neighbours, and to about 0.03 electron. A positive imbalance makes Vzz more positive, but uneven p orbitals, which aren't counted, often outweigh it.", "The isomer shift is against Ir metal, from the density at the nucleus by a straight line that is fitted to the measured shifts of 7 sites. So few sites make the known error itself unsure, and five of them are complex ions, which we calculated in salts of our own choice.", "The remaining notes are on the crystal's structure and ground state.", "In its magnetic order, a distortion shifts atoms by up to 0.02 Å, which is averaged out in the structure that is given."]}, "run_times": {"this_property": ["r²SCAN single point with electric field gradients (18 atoms, 576 k-points, spin-polarised): 5.5 min on 16 vCPUs (Intel Xeon).", "r²SCAN single point with electric field gradients on a coarser k-mesh as a check (18 atoms, 240 k-points, spin-polarised): 5.3 min on 16 vCPUs (Intel Xeon).", "r²SCAN single point (18 atoms, 240 k-points, spin-polarised): 3.7 min on 16 vCPUs (Intel Xeon).", "Together these used 3.8 vCPU-hours."]}}